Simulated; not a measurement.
{"formula": "Na2Cu2NpS4", "space_group": "C2/m", "property": "effective masses", "method": {"name": "r²SCAN without spin–orbit coupling or phonons, as the bare bands' conductivity masses, averaged over each edge's carriers at 300 K", "program": "The DFT code and BoltzTraP2 26.3.1", "known_error": "We have no test on magnets or on f bands, whose masses depend strongly on the functional."}, "notes": ["A carrier's mass is the harmonic mean over directions.", "The distance to the next band is the least at one k-point, among the states within 0.1 eV of the edge.", "A density-of-states mass is that of one band with both spins which would hold as many carriers.", "The moments are held in their order, which a real crystal may have lost at 300 K. Another order, even of nearly the same energy, can halve or double a heavy mass.", "In reality an actinide's 5f bands are much changed by spin–orbit coupling and by correlation, which are left out, so the figures for any edge that is made of them are only a rough guide.", "Coordinates of k are in the reciprocal axes of the conventional cell.", "The remaining notes are on the crystal's structure and ground state.", "A partly filled 5f shell has several states in r²SCAN, and a calculation can end in one that is up to 0.1 eV per atom above the lowest, with another gap and another ranking of the magnetic orders.", "The ground state's moments on neptunium are the spins alone, without the orbital moments that spin–orbit coupling brings. The real moments on neptunium, and their order, may be quite different, or they may vanish.", "r²SCAN puts the filled 5f levels of neptunium too high and the empty ones too low, so the real gap may be much wider than r²SCAN's.", "r²SCAN can choose the wrong magnetic order, or give one to a crystal that really has none."], "caution": "Some of these results are doubtful; see the notes after them.", "structure": {"cell": {"a": 14.06, "b": 3.861, "c": 7.256, "beta": 114.23}, "sites": [["Na", "4i", 0.1352, 0, 0.565], ["Cu", "4i", 0.3172, 0, 0.0122], ["Np", "2a", 0, 0, 0], ["S", "4i", 0.2099, 0, 0.1952], ["S", "4i", 0.487, 0, 0.2518]], "relaxed_in": "r²SCAN", "starting_structure": "a calculated one from the Open Quantum Materials Database"}, "values": {"electron_mass_mₑ": 3.0, "electron_masses_by_direction_mₑ": {"along b": 2.3, "at 3° from a": 2.3, "at 3° from the normal to the ab plane": 7.4}, "electron_density_of_states_mass_mₑ": 2.0, "effective_density_of_conduction_states_at_300_K_per_cm3": 7.3e+19, "conduction_bottom_at": "zone-boundary point k = (1, 0, 0)", "distance_to_the_next_conduction_band_of_its_spin_eV": 0.11, "distance_to_the_conduction_bottom_of_the_other_spin_eV": 0.74, "hole_mass_mₑ": 0.99, "hole_masses_by_direction_mₑ": {"along b": 0.39, "at 2° from a": 2.3, "at 2° from the normal to the ab plane": 23}, "hole_density_of_states_mass_mₑ": 1.3, "effective_density_of_valence_states_at_300_K_per_cm3": 3.6e+19, "valence_top_at": "Γ", "distance_to_the_next_valence_band_of_its_spin_eV": 0.43, "distance_to_the_valence_top_of_the_other_spin_eV": 0.16}, "ground_state": {"method": "r²SCAN", "program": "dft", "energy_above_hull_meV_per_atom": 0, "magnetic_order": "ferromagnetic", "kind_of_order_is_decided_in_this_method": false}, "notes_on_the_results": {"notes": ["The gap of these bands, 0.47 eV, is well under HSE06's, 1.40, so their edges may be other states than the real ones, or have other shapes.", "The remaining notes are on the crystal's structure and ground state.", "The magnetic order is undecided, since the lowest states are too close to rank with confidence.", "The gap depends on the order: in r²SCAN and on the same k-points, another state, with opposed spins and no net moment, has a gap that is 0.08 eV wider."]}, "run_times": {"this_property": ["r²SCAN single point with band energies, 5 runs (9 atoms, 360 k-points, spin-polarised): from 32 s (bands at 95 k-points) to 64 s (bands at 320 k-points) on 16 vCPUs, summing to 4.0 min.", "BoltzTraP2, band interpolation and Boltzmann transport (9 atoms, 6 bands, 613 irreducible k-points): 7 s on 4 vCPUs (AMD EPYC).", "Together these used 64 vCPU-minutes."]}}